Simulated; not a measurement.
{"formula": "FeSbTe", "space_group": "Pmn2_1", "property": "relaxed structure and formation energy", "method": {"name": "r²SCAN", "program": "dft", "known_error": "On magnetic metals in our tests, it missed measured formation enthalpies by 0.08 eV per atom and volumes by 2% on average. Its competing phases and elements may have used any of our builds. Put on one zero, their energies agreed within 0.13 meV per atom in nine of ten, but about one magnetic run in fifty ended in another state."}, "notes": ["A learned potential took the relaxation's first steps, and DFT finished it. No distortion of lower symmetry was looked for, except any that an order of spins or orbitals brings, so the crystal may be unstable against one.", "The values with spin–orbit coupling rest on a further run, with no atom moved and the spins started along c. All the others leave it out.", "The hull is built from a list of measured and predicted phases of these elements, in the same method. Most of those were relaxed by a learned potential and then loosely by DFT, which in a few left the potential's cell as it was.", "In our tests the cohesive energies of 22 transition metals missed by 0.4 eV per atom on average, and a compound carries its elements' errors in proportion.", "r²SCAN can give a metal moments that are too large, or that the real one lacks, and can choose the wrong order."], "caution": "Some of these results are doubtful; see the notes after them.", "values": {"formation_energy_eV_per_atom": -0.009, "energy_above_hull_meV_per_atom": 80, "cohesive_energy_eV_per_atom": 3.17, "band_gap_eV": 0.0, "states_at_fermi_level_per_eV_per_atom": 0.13, "unenhanced_sommerfeld_coefficient_mJ_per_K2_per_mol_of_atoms": 0.32, "density_g_per_cm3": 7.91, "volume_Å3_per_atom": 21.36, "magnetic_order": "antiferromagnetic", "kind_of_order_is_decided_in_this_method": true, "net_moment_μB_per_formula_unit": 0.0, "formation_energy_with_spin_orbit_eV_per_atom": -0.004, "band_gap_with_spin_orbit_eV": 0.0, "states_at_fermi_level_with_spin_orbit_per_eV_per_atom": 0.14, "dimensions_of_bonding": 3, "is_polar": true, "nearest_neighbours_Å": {"Fe–Sb": 2.55, "Fe–Te": 2.57}, "neighbours": {"Fe": "3 Sb (1 at 2.55 and 2 at 2.60 Å) and 3 Te (1 at 2.57 and 2 at 2.59 Å)", "Sb": "3 Fe (1 at 2.55 and 2 at 2.60 Å) and 1 Te at 2.90 Å [4 more Te at 3.53 to 3.61 Å]", "Te": "3 Fe (1 at 2.57 and 2 at 2.59 Å) and 1 Sb at 2.90 Å [TeFe₃Sb tetrahedron, angles 90 to 125°]"}, "shortest_distances_of_other_pairs_Å": {"Fe–Fe": 3.66, "Sb–Sb": 3.66}, "lowest_mixture_of_other_formulas": [{"formula": "FeTe", "space_group": "Cmme", "share_of_atoms": 0.667, "formation_energy_eV_per_atom": -0.134, "structure_is_from": "the Materials Project"}, {"formula": "Sb", "share_of_atoms": 0.333}], "energy_above_that_mixture_meV_per_atom": 80}, "measured": ["Measured on FeSbTe (arsenopyrite type, P21/c): density 7.97 g/cm³ (298 K, X-ray density)."], "structure": {"cell": {"a": 3.662, "b": 5.467, "c": 6.401}, "sites": [["Fe", "2a", 0, 0.2468, 0], ["Sb", "2a", 0, 0.4616, 0.3538], ["Te", "2a", 0, 0.048, 0.637]], "relaxed_in": "r²SCAN", "before_relaxation": {"source": "a calculated one from the Alexandria database", "space_group": "Pmn2_1", "cell": {"a": 3.569, "b": 5.534, "c": 6.375}, "sites": [["Fe", "2a", 0, 0.2446, 0], ["Sb", "2a", 0, 0.4624, 0.3505], ["Te", "2a", 0, 0.0483, 0.6394]]}}, "notes_on_the_results": {"notes": ["The states at the Fermi level are averaged over about 0.1 eV. Its bands overlap so little that this average may be what gives it most of them, so they and the Sommerfeld coefficient are only rough.", "Through its 3 Te, Fe shares corners with 6 Fe (Fe–Te–Fe 90 to 125°). That count leaves out Sb.", "The formation energy is relative to ferromagnetic bcc Fe, rhombohedral Sb and trigonal Te.", "Another structure of this formula, one from the Materials Project in space group P2_1/c, lies 3 meV per atom above the crystal, which counts as a tie, and has nearly the same volume.", "It has no gap, as the valence and conduction bands overlap, by at least 0.10 eV.", "With spin–orbit coupling it has no gap, as the valence and conduction bands overlap by at least 0.20 eV. Without it there is none, as they overlap by at least 0.10 eV. The two overlaps come from different k-points, so a change in them needn't all be the coupling's.", "Its bands, in r²SCAN, touch or overlap only slightly, and that functional can close a real gap."]}, "run_times": {"relaxation_and_ground_state": ["The learned potential PET-OMat, first guess at the structure, which DFT may not use (6 atoms): 7 s on 4 vCPUs (AMD EPYC).", "r²SCAN single point, 13 runs (6 atoms): from 11 s (360 k-points, light settings) to 48 s (672 k-points, spin-polarised) on 4 vCPUs (AMD EPYC), summing to 5.5 min.", "r²SCAN single point, 15 runs (spin-polarised): from 10 s (12 atoms, 180 k-points, light settings) to 35 s (24 atoms, 100 k-points, light settings) on 16 vCPUs (AMD EPYC), summing to 4.7 min.", "r²SCAN relaxation, 4 runs (6 atoms, spin-polarised): from 20 s (280 k-points, 6 steps) to 37 s (280 k-points, 10 steps) on 16 vCPUs (AMD EPYC), summing to 1.9 min.", "r²SCAN single point with band energies, 3 runs (6 atoms, 672 k-points, spin-polarised): from 24 s (bands at 59 k-points) to 31 s (bands at 454 k-points) on 16 vCPUs (AMD EPYC), summing to 80 s.", "r²SCAN single point with density of states (6 atoms, 192 k-points, 1,536-point k-mesh for the density of states, spin-polarised): 20 s on 16 vCPUs (AMD EPYC).", "r²SCAN+SOC single point with density of states (6 atoms, 192 k-points, 1,536-point k-mesh for the density of states): 61 s on 16 vCPUs (AMD EPYC).", "r²SCAN+SOC single point with band energies (6 atoms, 192 k-points, bands at 16 k-points): 24 s on 16 vCPUs (AMD EPYC).", "Together these used 3.0 vCPU-hours."]}}